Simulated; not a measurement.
{"formula": "Li2AcPuSe4", "space_group": "P2/m", "property": "refractive index and optical absorption", "method": {"name": "r²SCAN+rVV10 by independent particles, moved to HSE06's gap, without excitons, local fields, phonons or spin–orbit coupling", "program": "dft", "known_error": "We have no test on magnets, and in our tests on 54 other crystals with direct gaps over 1.2 eV, it missed the refractive index measured below the gap by 3% on average."}, "notes": ["Spin–orbit coupling, which is left out, splits a partly filled f shell, and may change the gap and this spectrum markedly.", "The onsets share the error of HSE06's gap. We have no test on such magnets, and in our tests on four magnetic dioxides of actinides HSE06 missed the measured gap by 0.3 eV on average.", "The remaining notes are on the crystal's structure and ground state.", "A partly filled 5f shell has several states in r²SCAN, and a calculation can end in one that is up to 0.1 eV per atom above the lowest, with another gap and another ranking of the magnetic orders.", "r²SCAN puts the filled 5f levels of plutonium too high and the empty ones too low, so the real gap may be much wider than r²SCAN's.", "r²SCAN+rVV10 can choose the wrong magnetic order, or give one to a crystal that really has none."], "caution": "Some of these results are doubtful; see the notes after them.", "structure": {"cell": {"a": 6.924, "b": 4.295, "c": 7.437, "beta": 110.96}, "sites": [["Li", "1a", 0, 0, 0], ["Li", "1f", 0, 0.5, 0.5], ["Ac", "1e", 0.5, 0.5, 0], ["Pu", "1g", 0.5, 0, 0.5], ["Se", "2m", 0.2342, 0, 0.7317], ["Se", "2n", 0.2412, 0.5, 0.2601]], "relaxed_in": "r²SCAN+rVV10", "starting_structure": "a calculated one from the Alexandria database"}, "values": {"refractive_index_at_long_wavelengths": 2.36, "electronic_permittivity": 5.56, "refractive_index_at_589_nm": 2.5, "refractive_index_at_589_nm_by_polarisation": {"nearly perpendicular to the bc plane": 2.37, "at 6° from c": 2.53, "along b": 2.6}, "birefringence_at_long_wavelengths": 0.146, "birefringence_at_589_nm": 0.224, "abbe_number": null, "onset_of_direct_absorption_at_1_per_μm_eV": 2.58, "onset_above_band_gap_eV": 0.36, "onset_of_direct_absorption_at_10_per_μm_eV": 2.73, "direct_absorption_at_589_nm_per_μm": 0, "efficiency_of_an_ideal_solar_cell_0.5_μm_thick_by_direct_absorption_percent": 9.0}, "ground_state": {"method": "r²SCAN+rVV10", "program": "dft", "energy_above_hull_meV_per_atom": 61, "magnetic_order": "ferrimagnetic"}, "notes_on_the_results": {"notes": ["Every transition is moved up by 1.52 eV, which makes the least direct gap 2.32 eV, as in HSE06. The band gap in HSE06 is 2.22 eV, and without phonons nothing is absorbed between the two.", "The transition across r²SCAN+rVV10's least direct gap is forbidden or nearly so: its Kane energy 2|p|²/m is under 0.01 eV. No transition at that point up to 3.0 eV higher has a mean Kane energy of 1 eV.", "Some polarisation reaches 1 per μm at 2.52 eV, and at 3.09 eV all of them do, a spread of 0.57 eV. The first polarisation lies at 33° from a and the last along b, 90° apart. In between, the strongest absorption falls back to 1.5 per μm, at 2.65 eV.", "Up to 9 eV, the mean ε₂, smoothed by 0.1 eV, has peaks of 1.4 at 2.8 eV and 9.6 at 8.0 eV.", "The mean index rises by 0.1913 from 656 to 486 nm, for an Abbe number of 7.9, which doesn't count, since the crystal absorbs at or near those wavelengths.", "Sunlight (AM1.5G) offers 10.3 mA/cm² above the band gap of 2.22 eV, of which a film 500 nm thick on a mirror, with no reflection at its front, absorbs 5.1 by direct transitions. With only the radiative loss of a perfect absorber with that gap, a film's efficiency would be 9.0%. That is as uncertain as the absorption near the edge.", "The shift exceeds the gap that it corrects, so the strength of the absorption near the edge is uncertain. Where that absorption is strong, the index is uncertain too, even at long wavelengths. In a magnet one shift for all transitions is crude, and those within an ion's own shell, which colour many such crystals, are missing. Its magnetic order, with its orbitals, has less symmetry than the given structure, and so adds to any difference between polarisations. Domains, or warmth, would average that part out. With Pu, spin–orbit coupling could lower the edge by anything from almost nothing to about 1.2 eV, and no value from this spectrum is corrected for that. If p, d or f levels of Pu form a band edge, spin–orbit coupling mixes them, which can brighten a weak or forbidden transition, though not one that parity forbids, and can shrink the spread between polarisations. r²SCAN+rVV10 misplaces the f levels of Pu, so the transitions from or to them are unreliable.", "The remaining notes are on the crystal's structure and ground state.", "The ground state's moments on plutonium are the spins alone, without the orbital moments that spin–orbit coupling brings. The real moments on plutonium, and their order, may be quite different, or they may vanish.", "Its opposed Pu moments are equal, as in an antiferromagnet, and it counts as ferrimagnetic only because the cell that was calculated lacks the symmetry that relates their sites in the structure that is given.", "In its magnetic order, a distortion shifts atoms by up to 0.01 Å, which is averaged out in the structure that is given."]}, "run_times": {"this_property": ["HSE06 single point with band energies, 2 runs (16 atoms, 12 k-points, bands at 7 k-points, spin-polarised): 6.5 to 24 min each on 32 vCPUs (AMD EPYC).", "PBEsol+U single point, 2 runs (16 atoms, 8 k-points, spin-polarised): 15 to 27 s each on 4 vCPUs (AMD EPYC).", "PBEsol+U search for the lowest filling of the orbitals (16 atoms, 8 k-points, spin-polarised, light settings): 2.8 min on 4 vCPUs (AMD EPYC).", "r²SCAN+rVV10 single point with independent-particle optics, 2 runs (16 atoms, 100 k-points, spin-polarised): 3.6 min (1 k-point for the optics, 73 empty bands) and 38 min (123 empty bands, k·p interpolation between the k-points) on 16 vCPUs (Intel Xeon).", "Together these used 28 vCPU-hours."]}}